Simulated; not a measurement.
{"formula": "C5H15Cl2NPW", "space_group": "P-1", "property": "refractive index and optical absorption", "method": {"name": "r²SCAN+rVV10 by independent particles, moved to HSE06's gap, without excitons, local fields, phonons or spin–orbit coupling", "program": "dft", "known_error": "In our tests on three crystals of molecules or rare-gas atoms the refractive index was 6 to 9% too high, partly because their relaxed cells are denser than the measured ones."}, "notes": ["If p, d or f levels of W form a band edge, spin–orbit coupling mixes them, which can brighten a weak or forbidden transition, though not one that parity forbids, and can shrink the spread between polarisations.", "The onsets rest on HSE06's gap, which is too narrow in such crystals, and leave out excitons, which lower a real edge and so take back much of that error, or reverse it. In our two tests, that gap lay 0.3 and 0.4 eV above the measured edge of absorption.", "The remaining notes are on the crystal's structure and ground state.", "In a crystal of molecules, the gap in r²SCAN+rVV10 was typically 35 to 45% narrower than by G₀W₀ in our tests."], "caution": "Some of these results are doubtful; see the notes after them.", "structure": {"cell": {"a": 7.284, "b": 8.831, "c": 9.176, "alpha": 105.78, "beta": 108.31, "gamma": 94.75}, "sites": [["N", "2i", 0.2021, 0.2995, 0.4907], ["H", "2i", 0.0634, 0.2843, -0.0104], ["H", "2i", 0.0804, 0.0597, 0.4373], ["H", "2i", 0.1022, 0.985, 0.8661], ["H", "2i", 0.1804, 0.4444, 0.174], ["H", "2i", 0.2038, 0.2462, 0.1701], ["H", "2i", 0.2444, 0.9512, 0.0478], ["H", "2i", 0.2523, 0.4856, 0.9], ["H", "2i", 0.2746, 0.089, 0.3663], ["H", "2i", 0.3312, 0.3719, 0.5136], ["H", "2i", 0.3016, 0.6586, 0.0717], ["H", "2i", 0.3223, 0.161, 0.7233], ["H", "2i", 0.343, 0.9453, 0.8916], ["H", "2i", 0.3809, -0.0105, 0.604], ["H", "2i", 0.4359, 0.6509, 0.9376], ["H", "2i", 0.5156, 0.1827, 0.6466], ["W", "2i", 0.0463, 0.6355, 0.5289], ["C", "2i", 0.1046, 0.3202, 0.1209], ["C", "2i", 0.2099, 0.9171, 0.9169], ["C", "2i", 0.2243, 0.1331, 0.4685], ["C", "2i", 0.2936, 0.6156, 0.9461], ["C", "2i", 0.37, 0.1153, 0.6206], ["P", "2i", 0.1121, 0.7028, 0.8249], ["Cl", "2i", 0.0823, 0.7186, 0.3093], ["Cl", "2i", 0.4043, 0.6751, 0.6309]], "relaxed_in": "r²SCAN+rVV10", "starting_structure": "a measured one from the Crystallography Open Database"}, "values": {"refractive_index_at_long_wavelengths": 1.84, "electronic_permittivity": 3.37, "refractive_index_at_589_nm": 1.89, "refractive_index_at_589_nm_by_polarisation": {"at 10° from c": 1.8, "at 19° from a": 1.9, "at 16° from b": 1.97}, "birefringence_at_long_wavelengths": 0.138, "birefringence_at_589_nm": 0.173, "abbe_number": 19, "onset_of_direct_absorption_at_1_per_μm_eV": 3.2, "onset_above_band_gap_eV": 0.04, "onset_of_direct_absorption_at_10_per_μm_eV": 4.22, "direct_absorption_at_589_nm_per_μm": 0, "efficiency_of_an_ideal_solar_cell_0.5_μm_thick_by_direct_absorption_percent": 1.4}, "ground_state": {"method": "r²SCAN+rVV10", "program": "dft", "energy_above_hull_meV_per_atom": 82, "magnetic_order": "none"}, "notes_on_the_results": {"notes": ["Every transition is moved up by 0.83 eV, which makes the least direct gap 3.20 eV, as in HSE06. The band gap in HSE06 is 3.16 eV, and without phonons nothing is absorbed between the two.", "The transition across r²SCAN+rVV10's least direct gap, at Γ, is weak: its Kane energy 2|p|²/m is 0.10 eV, as a mean over polarisations. The first transition at that point whose mean Kane energy is 1 eV or more lies 1.02 eV higher.", "Some polarisation reaches 1 per μm at 3.20 eV, but from 3.48 to 3.83 eV none does, and only at 4.85 eV do they all. The first polarisation lies at 26° from a and the last at 18° from c, 84° apart. In between, the strongest absorption falls back to 0.00 per μm, at 3.62 eV.", "Up to 10 eV, the mean ε₂, smoothed by 0.1 eV, has peaks of 2.4 at 4.4 eV, 5.5 at 5.0 eV, 4.0 at 5.7 eV and 2.4 at 7.0 eV.", "Sunlight (AM1.5G) offers 1.2 mA/cm² above the band gap of 3.16 eV, of which a film 500 nm thick on a mirror, with no reflection at its front, absorbs 0.5. With only the radiative loss of a perfect absorber with that gap, a film's efficiency would be 1.4%.", "Spin–orbit coupling, which is left out, narrows the least direct gap by 0.06 eV, and may move the onsets by as much.", "A weaker band lies below the main absorption, and the onset at 1 per μm may be either's."]}, "run_times": {"this_property": ["HSE06 single point with band energies (50 atoms, 18 k-points, bands at 6 k-points): 32 s on 32 vCPUs (Intel Xeon).", "r²SCAN+rVV10 single point with independent-particle optics (50 atoms, 36 k-points, 209 bands, k·p interpolation between the k-points): 49 s on 16 vCPUs (Intel Xeon).", "r²SCAN+rVV10 single point with independent-particle optics (50 atoms, 36 k-points, 1 k-point for the optics, 76 empty bands): 38 s on 16 vCPUs (Intel Xeon).", "Together these used 40 vCPU-minutes."]}}